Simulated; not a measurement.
{"formula": "NiCrO4", "space_group": "Cmcm", "property": "dielectric response", "method": {"name": "r²SCAN+U (U = 2.4 eV on Ni and 1 eV on Cr) finite displacements for the vibrations and the Born charges, by forces and Berry phases, and HSE06 perturbation theory for the electronic permittivity, at 0 K, in its magnetic order", "program": "dft", "known_error": "In our tests of this method on magnetic insulators in which HSE06 gave a value, most of them with a U, the electronic permittivity was typically 5% from the measured one (12 crystals, whose mean errors reached 10%), and the static one typically 7% (15, many measured at room temperature, whose mean errors reached 21%)."}, "notes": ["Perturbation theory here doesn't take r²SCAN with spin, so the electronic permittivity is HSE06's, on the same structure.", "The indices and the reflectance, at normal incidence, hold well below the gap and above the vibrations, and the polarisability is by Clausius and Mossotti's relation. A single permittivity is a mean over directions, and the single index and the reflectance follow from the mean electronic permittivity. The principal indices are listed lowest first, and the birefringence is their spread.", "Tensors have x along a and y in the plane of a and b, and a Born tensor is that of the atom at its site's listed position, with a row for each direction of the field. An element's sites are numbered in the structure's order.", "The listed frequencies are harmonic, at Γ and transverse, with each degenerate set given once. Stability away from Γ wasn't calculated.", "The remaining notes are on the crystal's structure and ground state.", "In our tests on oxides of divalent Mn or Ni, the gap in r²SCAN with a U was mostly too narrow, by up to 1.8 eV.", "r²SCAN+U can choose the wrong magnetic order, or give one to a crystal that really has none."], "structure": {"cell": {"a": 5.466, "b": 8.211, "c": 6.175}, "sites": [["Ni", "4a", 0, 0, 0], ["Cr", "4c", 0, 0.3576, 0.25], ["O", "8f", 0, 0.2438, 0.0381], ["O", "8g", 0.2541, 0.4745, 0.25]], "relaxed_in": "r²SCAN+U (U = 2.4 eV on Ni and 1 eV on Cr)", "starting_structure": "a measured one from the Crystallography Open Database"}, "values": {"static_permittivity": 7.44, "electronic_permittivity": 4.51, "ionic_permittivity": 2.93, "refractive_index": 2.12, "principal_refractive_indices": [2.024, 2.125, 2.215], "birefringence": 0.191, "reflectance_below_the_gap": 0.129, "electronic_polarisability_Å3_per_formula_unit": 8.91, "static_permittivity_tensor": [[9.22, 0, 0], [0, 7.09, 0], [0, 0, 6.01]], "electronic_permittivity_tensor": [[4.91, 0, 0], [0, 4.52, 0], [0, 0, 4.1]], "born_charges_e": [{"site": "Ni", "mean": 2.39, "tensor": [[2.74, 0, 0], [0, 2.28, -0.96], [0, 0.57, 2.15]]}, {"site": "Cr", "mean": 3.57, "tensor": [[4.1, 0, 0], [0, 3.55, 0], [0, 0, 3.07]]}, {"site": "O1", "mean": -1.21, "tensor": [[-0.4, 0, 0], [0, -1.55, -0.99], [0, -1.24, -1.66]]}, {"site": "O2", "mean": -1.78, "tensor": [[-3.02, -1.37, 0], [-1.37, -1.36, 0], [0, 0, -0.95]]}], "infrared_active_frequencies_cm-1": [156, 204, 204, 254, 282, 286, 332, 382, 406, 419, 439, 799, 830, 956, 971], "permittivity_that_each_adds": [0.05, 0.14, 0.13, 0.36, 0.71, 0.1, 0.19, 0.0, 0.0, 0.09, 0.07, 0.58, 0.19, 0.19, 0.12], "other_optical_frequencies_cm-1": [148, 179, 186, 191, 197, 244, 255, 328, 377, 396, 408, 412, 419, 438, 788, 839, 964, 992], "highest_polar_longitudinal_frequency_cm-1": 1024}, "measured": ["Measured: highest zone-centre phonon 925 cm⁻¹ (powder, infrared absorption)."], "ground_state": {"method": "r²SCAN+U", "program": "dft", "energy_above_hull_meV_per_atom": 0, "magnetic_order": "antiferromagnetic"}, "notes_on_the_results": {"notes": ["Of the 2.93 that the ions add to the mean permittivity, 0.71 comes from the vibration at 282 cm⁻¹ (kinetic energy 48% Ni and 44% O), 0.58 from that at 799 cm⁻¹ (64% O and 35% Cr) and 0.36 from that at 254 cm⁻¹ (83% Ni and 12% O). The lowest vibration that adds 0.1 or more is at 204 cm⁻¹ (78% O and 18% Ni), and adds 0.14. The polar vibrations' mean frequency, weighted by what each adds and taken over inverse squares, is 330 cm⁻¹. That leaves out those under 204 cm⁻¹, which together add only 0.05.", "The lowest optical vibration's kinetic energy is 59% O and 41% Cr, and the highest one's 68% O and 32% Cr.", "The structure's symmetry forbids piezoelectricity.", "For comparison, the crystal was relaxed again and calculated wholly in PBEsol, with a U of 2.8 eV on Cr and 6.2 eV on Ni. Its volume there is 0.7% larger. That gives a mean electronic permittivity of 4.93 and a static one of 8.07, with the lowest vibration at 139 cm⁻¹. That relaxation, and any run in PBEsol with phonons or Berry phases, count in this record's times, but not in its values."]}, "run_times": {"this_property": ["r²SCAN+U finite-difference Γ-point phonons with their ground state (24 atoms, 72 k-points, spin-polarised): 15 min on 16 vCPUs (AMD EPYC).", "r²SCAN+U single point with Berry-phase polarisation, 14 runs (24 atoms, 120 k-points, spin-polarised): 59 s to 4.5 min each on 16 vCPUs, summing to 36 min.", "HSE06 single point (24 atoms, 24 k-points, spin-polarised): 34 s on 16 vCPUs (AMD EPYC).", "HSE06 DFPT permittivity and Born charges with their ground state (24 atoms, 24 k-points, spin-polarised): 16 min on 32 vCPUs (AMD EPYC).", "PBEsol+U single point (24 atoms, 36 k-points, spin-polarised): 15 s on 4 vCPUs (AMD EPYC).", "PBEsol+U single point (24 atoms, 144 k-points, spin-polarised): 16 s on 16 vCPUs (AMD EPYC).", "PBEsol+U relaxation (24 atoms, 36 k-points, spin-polarised, 6 steps): 12 s on 16 vCPUs (AMD EPYC).", "PBEsol+U single point with band energies, 2 runs (24 atoms, 144 k-points, spin-polarised): 12 s (bands at 11 k-points) and 18 s (bands at 73 k-points) on 16 vCPUs (AMD EPYC).", "PBEsol+U DFPT Γ-point phonons, permittivity and Born charges with their ground state (24 atoms, 72 k-points, 288-point k-mesh for the field's response in a reduced basis, spin-polarised): 28 min on 16 vCPUs (AMD EPYC).", "Together these used 30 vCPU-hours."]}}